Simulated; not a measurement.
{"formula": "BaLa2Cr2TiO9", "space_group": "Cmmm", "property": "band gap and magnetic moments under pressure", "method": {"name": "r²SCAN+U (U = 1 eV on Cr and 1.4 eV on Ti), from cells of slightly less and more volume with the shape and atoms relaxed, at 0 K", "program": "dft", "known_error": "In our tests of r²SCAN on nine mostly stiff crystals without moments, the gap's dE/d ln V was on average 1.0 eV from the measured one and its dE/dP 7 meV per GPa, though a soft crystal's error per GPa can be many times that, and those tests say nothing of a magnet's slopes."}, "notes": ["The remaining notes are on the crystal's structure and ground state.", "In our tests on oxides, the gap in r²SCAN with a U missed measured ones by 0.5 eV on average, and was about as often too wide as too narrow.", "r²SCAN+U can choose the wrong magnetic order, or give one to a crystal that really has none."], "values": {"gap_slope_with_pressure_meV_per_GPa": -7.3, "gap_slope_with_log_volume_eV": 1.4, "least_direct_gap_slope_with_log_volume_eV": 1.4, "log_moment_slope_with_log_volume": 0.23, "hydrostatic_bulk_modulus_GPa": 191}, "structure": {"cell": {"a": 5.571, "b": 16.546, "c": 3.916}, "sites": [["Ba", "2a", 0, 0, 0], ["La", "4i", 0, 0.329, 0], ["Cr", "4j", 0, 0.1672, 0.5], ["Ti", "2c", 0.5, 0, 0.5], ["O", "2b", 0.5, 0, 0], ["O", "4f", 0.25, 0.25, 0.5], ["O", "4i", 0, 0.1738, 0], ["O", "8q", 0.2375, 0.4135, 0.5]], "relaxed_in": "r²SCAN+U (U = 1 eV on Cr and 1.4 eV on Ti)", "starting_structure": "a calculated one from the Materials Project"}, "ground_state": {"method": "r²SCAN+U", "program": "dft", "energy_above_hull_meV_per_atom": 19, "band_gap_eV": 2.32, "magnetic_order": "antiferromagnetic"}, "notes_on_the_results": {"notes": ["With 2% less and more volume (steps of 0.02 in ln V), and the shape and atoms relaxed, in the same magnetic order, the pressure changes by +3.99 and −3.66 GPa, which is a bulk modulus of 191 GPa. Each 1% of volume changes a by 0.34%, b by 0.32% and c by 0.33%.", "The r²SCAN+U gap changes by −26 meV when squeezed and by +29 meV when stretched, so dE/d ln V is 1.40 eV and dE/dP is −7.3 meV per GPa.", "The gap stays direct, so the least direct gap has nearly the same slope.", "The integral of the spin density's size, which is 0.40 μB per atom, changes by −0.46% when squeezed and by +0.46% when stretched, so d ln m/d ln V is 0.23."]}, "run_times": {"this_property": ["r²SCAN+U relaxation in a fixed cell, 6 runs (30 atoms, 120 k-points, spin-polarised): from 32 s (1 step) to 90 s (5 steps) on 16 vCPUs (AMD EPYC), summing to 5.8 min.", "r²SCAN+U single point with band energies, 3 runs (30 atoms, 120 k-points, bands at 17 k-points, spin-polarised): 26 to 33 s each on 16 vCPUs (AMD EPYC), summing to 89 s.", "Together these used 1.9 vCPU-hours."]}}